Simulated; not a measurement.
{"material": "TaB2", "structure_type": "space group P6/mmm", "space_group": "P6/mmm (191)", "method": "Plane-wave PAW DFT, on a perfect, fully ordered crystal. r²SCAN, PBEsol and RPBE each relaxed it at 0 K within its space group, and searched its primitive cell for a lower electronic or magnetic state. Each keeps its own lattice. The main method is r²SCAN, whose lattice and moments any further method takes, with no such search. Spin–orbit coupling is left out unless it's named. The linearised Boltzmann equation was solved with harmonic phonons and their couplings from density-functional perturbation theory. It leaves out thermal expansion, anharmonicity, defects, and scattering by other electrons or by spins. A mean resistivity is that of the mean conductivity. A mean free path is the Fermi surface's ρλ over the resistivity, unless it's weighted by the current.", "lab_check": "This method missed its lab check. At room temperature the main method differed from the measured phonon-limited resistivities of 10 compounds by a factor of 1.6 on average (7 too low). Studies of one compound can differ by 70%. It differed from 16 less certain values, most of which include defects' resistance, by a factor of 1.9 on average (15 too low).", "conventional_cell_by_method": {"r²SCAN": {"a_A": 3.0903, "c_A": 3.3039}, "PBEsol": {"a_A": 3.0865, "c_A": 3.2809}, "RPBE": {"a_A": 3.1151, "c_A": 3.339}}, "primitive_cell_in_r²SCAN": {"vectors_A": [[3.0903, 0.0, 0.0], [-1.5451, 2.6763, 0.0], [0.0, 0.0, 3.3039]], "fractional_sites": [["Ta", 0.0, 0.0, 0.0], ["B", 0.3333, 0.6667, 0.5], ["B", 0.6667, 0.3333, 0.5]]}, "doubts": ["Some of these results are doubtful; see the notes after them."], "by_method": {"r²SCAN": {"resistivity_uohm_cm": {"295 K": {"along a": 11.6, "along c": 11.3, "mean": 11.5}, "373 K": {"along a": 15.5, "along c": 15.1, "mean": 15.4}, "673 K": {"along a": 30.5, "along c": 29.5, "mean": 30.1}}, "at_295_K": {"mean_free_path_nm": {"along a": 5.04, "along c": 4.91}, "current_weighted_mean_free_path_nm": {"along a": 5.77, "along c": 5.67}}, "on_the_0_K_Fermi_surface": {"electron_phonon_coupling": 1.1, "transport_coupling": {"along a": 1.03, "along c": 1.1}, "log_mean_phonon_meV": 19.7, "squared_plasma_energy_eV2": {"along a": 85.0, "along c": 92.2}}}, "PBEsol": {"resistivity_uohm_cm": {"295 K": {"along a": 9.33, "along c": 9.07, "mean": 9.24}, "373 K": {"along a": 12.6, "along c": 12.2, "mean": 12.5}, "673 K": {"along a": 25.0, "along c": 24.1, "mean": 24.7}}, "at_295_K": {"mean_free_path_nm": {"along a": 6.24, "along c": 6.14}, "current_weighted_mean_free_path_nm": {"along a": 6.88, "along c": 6.8}}, "on_the_0_K_Fermi_surface": {"electron_phonon_coupling": 0.853, "transport_coupling": {"along a": 0.808, "along c": 0.848}, "log_mean_phonon_meV": 24.4, "squared_plasma_energy_eV2": {"along a": 82.5, "along c": 88.9}}}, "RPBE": {"resistivity_uohm_cm": {"295 K": {"along a": 11.8, "along c": 11.7, "mean": 11.8}, "373 K": {"along a": 15.9, "along c": 15.7, "mean": 15.8}, "673 K": {"along a": 31.6, "along c": 30.8, "mean": 31.3}}, "at_295_K": {"mean_free_path_nm": {"along a": 5.02, "along c": 4.88}, "current_weighted_mean_free_path_nm": {"along a": 5.62, "along c": 5.53}}, "on_the_0_K_Fermi_surface": {"electron_phonon_coupling": 0.998, "transport_coupling": {"along a": 0.935, "along c": 0.997}, "log_mean_phonon_meV": 20.5, "squared_plasma_energy_eV2": {"along a": 78.0, "along c": 83.2}}}, "r²SCAN with spin–orbit coupling": {"resistivity_uohm_cm": {"295 K": {"along a": 13.0, "along c": 12.2, "mean": 12.7}, "373 K": {"along a": 17.4, "along c": 16.3, "mean": 17.0}, "673 K": {"along a": 34.1, "along c": 31.7, "mean": 33.3}}, "at_295_K": {"mean_free_path_nm": {"along a": 4.7, "along c": 4.6}, "current_weighted_mean_free_path_nm": {"along a": 5.48, "along c": 5.35}}, "on_the_0_K_Fermi_surface": {"electron_phonon_coupling": 1.16, "transport_coupling": {"along a": 1.08, "along c": 1.15}, "log_mean_phonon_meV": 18.3, "squared_plasma_energy_eV2": {"along a": 79.1, "along c": 89.6}}}}, "mean_resistivity_at_295_K": {"range_across_methods_as_percent_of_their_mean": 31.0, "over_copper's_in_the_same_functional": {"r²SCAN": 6.92, "PBEsol": 5.7, "RPBE": 6.31, "r²SCAN with spin–orbit coupling": 7.67}}, "convergence_in_r²SCAN_at_295_K": {"meshes": {"electrons": [20, 20, 16], "phonons": [5, 5, 4], "scattering": [20, 20, 16]}, "compared_with": {"electrons": [35, 35, 24], "phonons": [7, 7, 6], "scattering": [28, 28, 24]}, "largest_change_of_the_resistivity_along_an_axis_percent": 0.1}, "notes_on_the_results": {"doubts": ["In r²SCAN with spin–orbit coupling the program warned that its phonons hadn't converged with their meshes."]}, "run_times": ["r²SCAN relaxation of the crystal, with a search for lower electronic states, in the DFT code (3 atoms): 20 s on 32 vCPUs (AMD EPYC).", "PBEsol relaxation of the crystal, with a search for lower electronic states, in the DFT code (3 atoms): 15 s on 32 vCPUs (AMD EPYC).", "RPBE relaxation of the crystal, with a search for lower electronic states, in the DFT code (3 atoms): 37 s on 32 vCPUs (Intel Xeon).", "r²SCAN phonons and phonon-limited resistivity, in the DFT code, 3 runs (3 atoms): 192 to 931 s each on 32 vCPUs (AMD EPYC).", "PBEsol phonons and phonon-limited resistivity, in the DFT code, 2 runs (3 atoms): 298 to 349 s each on 32 vCPUs (Intel Xeon).", "RPBE phonons and phonon-limited resistivity, in the DFT code, 2 runs (3 atoms): 375 to 448 s each on 32 vCPUs (Intel Xeon).", "r²SCAN with spin–orbit coupling phonons and phonon-limited resistivity, in the DFT code, 2 runs (3 atoms): 842 to 1,135 s each on 32 vCPUs (AMD EPYC)."]}